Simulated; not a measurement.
{"step": "CH3C(O)CHCHCHCH* → CH2C(O)CHCHCHCH* + H*", "face": "Ir(211)", "about": "Part of a network of reactions for the thermal atomic layer deposition of Ir on itself. The slab was cut from the crystal at rev-vdW-DF2's lattice (a = 3.859 Å), and is 8.5 Å thick, with its lowest 50% of atoms held. It has (111) terraces three atoms wide, between (100) steps. In rev-vdW-DF2's tests of this slab with Cl, CO and an adatom, a finer k-mesh than the energies' moved an energy of adsorption by up to 0.008 eV (0.4%), a wider cell (where the site was the same) by 0.009 eV (0.5%), and more held layers by 0.02 eV (1.2%), where the percentages are of those energies' mean size.", "method": "Plane-wave PAW DFT in our DFT code. rev-vdW-DF2 made the structures and vibrations, from starts that learned potentials proposed, and r²SCAN+rVV10, optB88-vdW and RPBE are single points on those structures. optB88-vdW is close kin to rev-vdW-DF2, so their agreement shows little, and RPBE has no dispersion, so it binds large fragments too weakly. A star marks what is adsorbed. Each fragment is alone in its cell on a clean face, where a film that grows is crowded and rough. Energies are electronic, with no zero-point energy unless they say so. The slab is Ir72, with its lowest 36 atoms held, in a cell of 1.09 nm² by 25 Å, with a dipole correction. Its k-mesh is 2×2 shifted for structures and 3×3 shifted for energies, which are extrapolated from a Gaussian smearing of 0.2 eV. Each energy had a search for lower electronic states. rev-vdW-DF2's also tested for a magnet, and the other methods have spin only where it found one. Wavenumbers are with the slab held still, so by the reduced mass the stretch of a bond to one of its atoms is too low, by up to about half where that atom is much the lighter. Reactants and products are each at their lowest found, and apart, from runs that aren't among those timed here. Atoms count as bonded within 1.22 times the sum of their covalent radii plus 0.1 Å, and hollows of different stacking aren't told apart.", "search": "The learned potential PET-MAD began 18 scans and 40 guesses with the bonds half made, and refined the lowest, which it also tried at 24 other places. Another learned potential climbed from 32 copies of the lowest tops. DFT tried 4 of the lowest paths, and a lower one may exist. Moves between sites and conformers are taken to be faster than the step. One calculator jumped between all these structures, which is the likely cause of any warning on its trajectory's energy.", "known_errors": ["Against 15 barriers of small molecules on Ru, Rh, Ir and NiAl, derived from measurements (three are those of functionals that match molecular beams, one of them RPBE), the mean absolute error was 0.41 eV (46% of the mean size) in rev-vdW-DF2, 0.50 (55%) in r²SCAN+rVV10, 0.35 (39%) in optB88-vdW and 0.16 (18%) in RPBE. On average rev-vdW-DF2 put the 7 from the gas 0.56 eV (77%) too low, the 5 splittings on the surface 0.29 eV (31%) too low and the 3 recombinations 0.28 eV (22%) too high. In rev-vdW-DF2, 29 differences between them of over 0.2 eV (0.87 on average) were 58% off, and 86% had the right sign. So rev-vdW-DF2 missed our pass mark (0.2 eV and 25%, with differences under 50% off and 85% right in sign). RPBE met it. Trends between faces are barely tested. No measured case had a halogen, a precursor or a large ligand, or was on Mo or a silicide.", "A random 162 steps were searched again on PET-MAD alone, about three times as hard and from another seed. In rev-vdW-DF2 its top was over 0.1 eV lower (about 14% of a typical barrier) in 24, and that much higher in 11. Only 10 of the lower ones were converged saddles that lead to the products, and those were at most 0.5 eV lower.", "As a test of the program alone, VASP made r²SCAN+rVV10 single points on the same structures for 1099 steps of smaller fragments without spin. Its barriers differed from our DFT code's by a mean 0.004 eV (0.6% of their mean size), and by at most 0.03."], "outcome": "The top is a saddle that was converged on DFT's forces, with a negative curvature along its mode. DFT relaxations from its two sides gave the structures before and after it. Those could stop at 0.05 eV/Å, so either may be a shelf and no true minimum.", "top_above_the_reactants_eV": {"rev-vdW-DF2": 0.45, "r²SCAN+rVV10": 0.32, "optB88-vdW": 0.55, "RPBE": 0.71, "range": "0.39 eV, 77% of their mean size (0.23 eV without RPBE)"}, "reaction_energy_eV": {"rev-vdW-DF2": -0.64, "r²SCAN+rVV10": -0.83, "optB88-vdW": -0.61, "RPBE": -0.39, "range": "0.44 eV, 71% of their mean size (0.22 eV without RPBE)", "signs": "agree"}, "rates": {"about": "By transition-state theory, at kT/h over the highest in free energy of the top and the two sides, with no tunnelling, diffusion or count of equivalent paths. Where two fragments meet, a constant is per site, and is to be multiplied by both coverages. The adsorbate's atoms vibrate harmonically on a rigid slab, with imaginary modes and those under 50 cm⁻¹ raised to that, which understates the entropy of what is loosely bound.", "°C": [200, 300, 400], "forward": {"rev-vdW-DF2_zero_point_change_to_the_top_eV": -0.13, "rev-vdW-DF2_prefactor_over_the_top_at_300_°C_per_s": "2.0e+12", "log10_rate_constant_per_s": {"rev-vdW-DF2": [8.9, 9.5, 10.0], "r²SCAN+rVV10": [10.2, 10.6, 10.9], "optB88-vdW": [7.8, 8.6, 9.2], "RPBE": [6.1, 7.2, 8.0], "range": [4.1, 3.4, 2.9], "range_without_RPBE": [2.4, 2.0, 1.7]}}, "backward": {"rev-vdW-DF2_zero_point_change_to_the_top_eV": -0.02, "rev-vdW-DF2_prefactor_over_the_top_at_300_°C_per_s": "6.5e+12", "log10_rate_constant_per_s": {"rev-vdW-DF2": [1.4, 3.5, 4.9], "r²SCAN+rVV10": [0.7, 2.9, 4.4], "optB88-vdW": [0.6, 2.8, 4.3], "RPBE": [1.3, 3.3, 4.8], "range": [0.8, 0.7, 0.6], "range_without_RPBE": [0.8, 0.7, 0.6]}}}, "in_rev-vdW-DF2": {"apart": {"CH3C(O)CHCHCHCH*": "C to 2 Ir; C to 1 Ir (×4); O to 1 Ir", "CH2C(O)CHCHCHCH*": "C to 2 Ir; C to 1 Ir (×4); O to 1 Ir", "H*": "H to 2 Ir"}, "along_the_path": {"before": {"eV_against_the_top_on_the_structures_mesh": -0.32, "parting_C10–H12_Å": 1.1, "bonded": "C to 2 Ir; C to 1 Ir (×4); O to 1 Ir"}, "top": {"eV_against_the_top_on_the_structures_mesh": 0.0, "parting_C10–H12_Å": 1.5, "bonded": "C to 2 Ir; C to 1 Ir (×5); H to 1 Ir; O to 1 Ir"}, "after": {"eV_against_the_top_on_the_structures_mesh": -0.43, "parting_C10–H12_Å": 2.62, "bonded": "C to 2 Ir; C to 1 Ir (×5); H to 2 Ir; O to 1 Ir"}}, "at_the_top": {"bonds_to_the_slab_Å": {"C1–Ir(s)": [2.02, 2.15], "C3–Ir(s)": [2.27], "C5–Ir(s)": [2.09], "C7–Ir(s)": [2.31], "C9–Ir(s)": [2.25], "C10–Ir(s)": [2.25], "H12–Ir(s)": [1.67], "O14–Ir(s)": [2.03]}, "own_bonds_Å": {"C1–C3": 1.44, "C3–C5": 1.51, "C5–C7": 1.5, "C7–C9": 1.49, "C9–C10": 1.46, "C9–O14": 1.35}, "bader_charge_e": -0.65, "bader_charges_e": {"C1": -0.27, "C3": -0.07, "C5": -0.09, "C7": -0.06, "C9": 0.56, "C10": -0.07, "O14": -1.0}, "work_function_eV": {"clean": 5.53, "with_it": 4.57}, "d_band_centre_of_the_bonded_atoms_when_clean_eV": -2.02, "largest_move_of_a_slab_atom_Å": 0.21, "wavenumbers_cm-1": "692i 147 158 197 255 281 310 357 383 400 423 443 503 550 576 595 675 745 812 834 874 892 940 969 1009 1060 1078 1101 1154 1178 1214 1240 1301 1335 1404 1942 2958 2976 2979 2998 3006 3096", "structure_Å": "C1 0.00 0.00 1.65; H2 0.55 0.57 2.42; C3 -0.15 -1.42 1.79; H4 0.40 -1.94 2.59; C5 -1.38 -2.10 1.24; H6 -2.31 -1.65 1.62; C7 -1.48 -3.59 1.10; H8 -0.60 -4.14 1.45; C9 -2.74 -4.25 1.56; C10 -2.70 -5.50 2.31; H11 -1.73 -5.82 2.70; H12 -3.11 -6.75 1.58; H13 -3.54 -5.64 3.00; O14 -3.89 -3.54 1.60; Ir(s) -0.85 1.00 0.11; Ir(s) 1.24 -0.83 0.10; Ir(s) -1.18 -1.52 -0.76; Ir(s) -1.46 -4.09 -1.15; Ir(s) -2.93 -5.97 0.12; Ir(s) -5.05 -4.14 0.05"}}, "run_times": ["a search for a fragment's poses with the learned potential PET-MAD (86 atoms): 1,039 s on 16 vCPUs (Intel Xeon).", "a search for a step's saddles with the learned potential PET-MAD (86 atoms): 1,436 s on 16 vCPUs (Intel Xeon).", "rev-vdW-DF2 search for a saddle and its ends in our DFT code, with the learned potential PET-MAD choosing the steps, 2 runs (86 atoms): 672 to 1,926 s each on 16 vCPUs (Intel Xeon).", "rev-vdW-DF2 relaxation of a slab in our DFT code (72 atoms): 37 s on 16 vCPUs (AMD EPYC).", "rev-vdW-DF2 single point on a slab in our DFT code, with a search for lower electronic states, 3 runs (72 to 86 atoms): 23 to 314 s each on 16 vCPUs (AMD EPYC).", "r²SCAN+rVV10 single point on a slab in our DFT code, with a search for lower electronic states, 2 runs (72 to 86 atoms): 120 to 576 s each on 16 vCPUs (AMD EPYC, Intel Xeon).", "optB88-vdW single point on a slab in our DFT code, with a search for lower electronic states, 2 runs (72 to 86 atoms): 48 to 63 s each on 16 vCPUs (AMD EPYC).", "RPBE single point on a slab in our DFT code, with a search for lower electronic states, 2 runs (72 to 86 atoms): 37 to 105 s each on 16 vCPUs (AMD EPYC, Intel Xeon).", "searches for saddles and their ends with a learned potential, and not DFT (86 atoms): 19 s on one shared H100.", "rev-vdW-DF2 force constants of an adsorbate by finite differences in our DFT code, 3 runs (86 atoms): 476 to 749 s each on 16 vCPUs (AMD EPYC)."]}